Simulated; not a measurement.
{"formula": "FeCo5", "space_group": "P-62m", "property": "plasma frequency and Fermi velocity", "method": {"name": "r²SCAN", "program": "The DFT code and BoltzTraP2 26.3.1", "known_error": "In our tests on 28 metals, its plasma frequencies missed the measured ones by 13% in the median and were mostly too high, most of all in the magnets Fe and FeSn, at 1.7 and 2.6 times the measured."}, "notes": ["BoltzTraP2 interpolated the bands from 4048 irreducible k-points. The sums over the Fermi surface are at 300 K, without spin–orbit coupling. The plasma frequency is Drude's, unscreened. All electrons are taken to have one mean free path λ, which isn't calculated. Correlations that make electrons heavier are left out.", "These are the figures of the magnetic order that is given, and can change much with that order.", "The remaining notes are on the crystal's structure and ground state.", "r²SCAN puts the magnetic metals Cr, Fe and Co too low in energy beside many of their compounds, so one that has been made can seem unstable, most of all where that element is among its competing phases.", "r²SCAN can give a metal moments that are too large, or that the real one lacks, and can choose the wrong order."], "caution": "The crystal's structure or ground state is in some doubt; see the notes after the results.", "structure": {"cell": {"a": 4.285, "c": 4.097}, "sites": [["Fe", "1a", 0, 0, 0], ["Co", "2c", "1/3", "2/3", 0], ["Co", "3g", 0.3371, 0, 0.5]], "relaxed_in": "r²SCAN", "starting_structure": "a calculated one from the Alexandria database"}, "values": {"plasma_frequency_eV": 6.41, "rms_fermi_velocity_1e5_m_per_s": 3.85, "resistivity_times_mean_free_path_1e-16_ohm_m2": 7.2, "lowest_plasma_frequency_eV": 6.39, "highest_plasma_frequency_eV": 6.46, "resistivity_times_mean_free_path_along_best_axis_1e-16_ohm_m2": 5.71, "resistivity_times_mean_free_path_along_worst_axis_1e-16_ohm_m2": 8.28, "spin_polarisation_of_current_percent": 68}, "ground_state": {"method": "r²SCAN", "program": "dft", "energy_above_hull_meV_per_atom": 131, "magnetic_order": "ferromagnetic"}, "notes_on_the_results": {"notes": ["The plasma frequency is 6.39 eV in the ab plane and 6.46 along c, with a root mean square of 6.41.", "The resistivity times λ is 8.28 × 10⁻¹⁶ Ω m² in the ab plane and 5.71 along c, with a harmonic mean of 7.20.", "The mean plasma frequency is 5.88 eV for the majority spin and 2.56 eV for the minority spin, which add in squares. In these sums the two spins have 0.13 and 1.03 states per eV and atom, with root-mean-square velocities of 10.7 and 1.62 × 10⁵ m/s. With one relaxation time, the current's spin polarisation is 68%, in favour of the majority spin.", "The remaining notes are on the crystal's structure and ground state.", "Another structure of this formula, one from Alexandria in space group Cmmm, lies 72 meV per atom below the crystal."]}, "run_times": {"this_property": ["r²SCAN single point with band energies (6 atoms, 12×12×12 k-mesh, bands at 96 k-points, spin-polarised): 40 s on 4 vCPUs (AMD EPYC).", "r²SCAN single point with band energies, 18 runs (6 atoms, 12×12×12 k-mesh, spin-polarised): from 16 s (bands at 243 k-points) to 28 s (bands at 506 k-points) on 16 vCPUs (AMD EPYC), summing to 7.3 min.", "BoltzTraP2, band interpolation and Boltzmann transport, 4 runs (6 atoms): from 25 s (13 bands, 96 irreducible k-points) to 47 s (14 bands, 1,547 irreducible k-points) on 4 vCPUs (Intel Xeon), summing to 2.3 min.", "BoltzTraP2, band interpolation and Boltzmann transport (6 atoms, 14 bands, 4,048 irreducible k-points): 2.3 min on 32 vCPUs (AMD EPYC).", "Together these used 3.4 vCPU-hours."]}}